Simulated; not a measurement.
{"material": "amorphous SiO₂/largely crystalline HfO₂ with an oxide layer of 50% Mg and 50% Rb", "family": "dipole layers between amorphous silica and largely crystalline hafnia", "design": {"dopant": "Rb", "codopant": "Mg", "share": 50}, "added_cations_1e14_per_cm2": {"Mg": 3.63, "Rb": 3.63}, "method": "Learned potentials made this structure. NEP89 quenched the two films, and PET-MAD relaxed them, and then, with every mass set to 25 u, melted the middle of the stack at 5000 K, held it at 3200 K for 4.5 ps, cooled it to 1400 K in 9 ps and then to 100 K, and relaxed it. r²SCAN at 500 eV (PAW, Γ point, dipole correction) then relaxed it for up to 12 steps, towards 0.12 eV/Å. Atoms tagged 0 stayed where the potentials put them, and those tagged 2 moved as one body. The undoped stacks' and crystalline oxides' values were calculated beforehand in the DFT code, with the same PAW files. A threshold shift is the vacuum step of a blank, which is the same stack with a layer of HfO₂, less this stack's.", "check_against_measurements": "This method missed its check: for six elements, differences between mean shifts were 0.32 V off, where 0.25 was allowed and predicting no change gives 0.44. That supports a large change's direction, and not its size. The other quantities are unchecked. No measured shift was compared for Rb.", "limits": "There is no silicon channel, gate metal or fixed charge, and the layer was put at the interface by hand. The potentials have no explicit long-range electrostatics. PET-MAD's energies favour large dipoles more than r²SCAN's do, so it probably exaggerates differences between layers. The slab's free faces can set its gap. The melt's height is fixed by an assumed volume for each oxide, which the added thickness mostly repeats.", "note": "This is one small glass. Its step scatters from glass to glass by 0.6 to 1.2 V, depending on the layer, so only the mean of many is a prediction. A state's shares are as the DFT code divides it among the atoms, and another division would give other shares.", "zero_of_the_shifts": "The blank only adds HfO₂ to HfO₂, which should shift nothing, yet its vacuum step lies 0.26 ± 0.05 V from that of the stack with no layer, for an unknown cause. So the zero of these shifts is unsure by about that much, and those from the blank were mostly more negative than the measured ones.", "threshold_shift_of_all_cells_V": {"mean": -1.329, "standard_error": 0.092, "cells": 126, "mean_from_the_stack_with_no_layer": -1.071}, "r2SCAN": {"vacuum_step_hafnia_less_silica_eV": -0.433, "slab_gap_eV": 3.623, "highest_filled_state_shares": {"Si": 0.0, "O": 0.9, "Hf": 0.08, "Rb": 0.02, "Mg": 0.0}, "lowest_empty_state_shares": {"Si": 0.25, "O": 0.68, "Hf": 0.01, "Rb": 0.04, "Mg": 0.02}, "threshold_shift_V": -1.589, "largest_force_left_eV_per_angstrom": 0.067, "dopants": {"Mg": {"effective_coordination_number": 3.84, "oxygen_bond_angstrom": 1.981, "share_of_its_oxygens_on_Si": 0.71, "share_of_its_oxygens_on_Hf": 0.57}, "Rb": {"effective_coordination_number": 5.88, "oxygen_bond_angstrom": 2.842, "share_of_its_oxygens_on_Si": 0.82, "share_of_its_oxygens_on_Hf": 0.32}}, "Si_O_Si_bridges": 44, "oxygens_on_one_Si": 9, "O_O_bonds": 0}, "structure_from_the_learned_potentials": {"cell_angstrom": [10.5, 10.5, 29.0], "elements": "Si O Si O Si O Si Si O O O Si O Si O O O Si O O O O Si O Si O O O O Si O O O O O O Si Si Si Si Si O O O O O Si O O O O O O O O O Si O O O Si Si O O O Si O Si O O Si Si O O Hf Hf O O Hf O Hf O O O O Hf Hf O Hf O Hf O O Hf O O O O O Hf O Hf O O O O Hf O O O O Hf O O Hf O O Hf Hf O O Hf O Hf Hf O Hf O O O Hf O O O Hf O O O O O O Hf Hf O O Rb O Mg Rb Mg Mg O O O Mg O Rb Rb", "tags": "01010000111111011111110110011001001011101000011110000010000101001101001012122112212112211222111221112121111122121111221112221212122122122212122211111111111111", "positions_angstrom": [[3.743, 9.258, 7.566], [3.211, 3.441, 10.949], [0.996, 9.025, 6.724], [5.704, 4.159, 10.869], [5.669, 6.847, 7.732], [3.729, 0.395, 7.78], [1.188, 6.043, 6.405], [9.689, 3.949, 6.174], [8.698, 9.494, 13.103], [0.964, 7.524, 13.489], [6.528, 4.057, 13.272], [6.817, 1.302, 10.437], [1.558, 8.202, 10.926], [10.358, 3.634, 11.53], [6.398, 7.084, 9.157], [8.994, 4.011, 12.307], [4.058, 9.91, 18.111], [7.256, 4.064, 11.739], [0.157, 4.616, 10.25], [7.11, 10.392, 11.157], [3.764, 4.092, 13.406], [10.491, 2.127, 10.902], [3.985, 4.706, 6.526], [5.075, 4.189, 15.627], [1.208, 0.843, 15.435], [5.349, 4.508, 5.601], [6.988, 3.467, 7.434], [9.623, 10.18, 10.622], [10.356, 8.383, 15.753], [10.188, 5.199, 8.839], [9.614, 4.097, 7.801], [2.581, 8.375, 15.561], [8.946, 6.193, 9.124], [3.477, 3.138, 6.765], [3.342, 8.33, 12.942], [4.702, 2.614, 8.847], [2.674, 4.362, 12.216], [8.445, 9.529, 11.534], [4.692, 3.02, 10.406], [4.295, 1.884, 7.462], [5.196, 4.696, 14.065], [2.595, 9.152, 6.417], [4.532, 5.652, 7.777], [8.241, 4.316, 5.468], [0.747, 9.041, 8.335], [5.246, 1.549, 10.925], [2.126, 7.51, 12.32], [8.142, 8.059, 10.887], [2.571, 5.97, 11.926], [8.18, 1.117, 6.43], [0.695, 7.567, 6.058], [9.844, 1.242, 8.44], [0.072, 10.287, 6.236], [0.232, 5.026, 5.588], [1.527, 0.207, 9.958], [2.716, 5.594, 6.001], [6.854, 4.629, 6.283], [5.634, 1.477, 6.65], [7.288, 1.22, 8.841], [7.599, 2.566, 11.057], [9.772, 1.103, 6.788], [10.476, 0.852, 9.916], [5.046, 8.304, 7.229], [3.22, 8.6, 8.959], [7.514, 5.644, 11.223], [7.77, 6.725, 10.062], [6.85, 6.189, 6.793], [1.762, 9.105, 9.601], [0.929, 5.877, 8.016], [10.278, 2.436, 5.99], [1.193, 8.491, 14.809], [7.044, 1.832, 7.345], [3.751, 3.046, 17.751], [2.912, 2.975, 21.519], [5.335, 1.185, 18.176], [1.664, 6.467, 23.105], [5.767, 4.721, 23.529], [3.999, 8.139, 19.884], [2.687, 10.015, 19.503], [0.517, 4.718, 23.532], [1.664, 2.969, 23.105], [6.813, 1.162, 19.717], [8.162, 2.968, 21.52], [6.348, 3.182, 18.225], [1.478, 1.138, 19.473], [9.576, 8.217, 22.001], [6.914, 2.969, 23.106], [1.676, 0.253, 16.892], [2.518, 3.034, 19.366], [0.519, 8.218, 23.526], [4.326, 8.221, 22.001], [5.441, 9.971, 21.716], [4.132, 4.697, 19.771], [4.994, 4.721, 17.878], [10.12, 1.139, 15.72], [0.519, 1.219, 23.528], [8.161, 6.472, 21.519], [9.343, 1.225, 19.844], [9.353, 8.178, 19.821], [5.313, 8.16, 18.117], [2.96, 4.722, 23.477], [7.967, 6.601, 19.426], [0.19, 6.466, 21.716], [3.881, 6.471, 17.796], [1.109, 6.386, 17.789], [4.038, 1.295, 19.845], [7.956, 9.973, 19.356], [6.577, 10.037, 17.869], [0.192, 2.969, 21.715], [2.91, 9.968, 21.518], [1.501, 8.433, 19.173], [9.576, 4.717, 22.002], [1.107, 3.044, 17.812], [8.917, 4.719, 19.726], [0.009, 1.304, 18.01], [1.534, 4.754, 19.699], [8.211, 1.223, 23.477], [1.663, 9.968, 23.102], [10.425, 8.068, 17.891], [5.147, 8.434, 16.172], [2.261, 1.85, 14.839], [9.577, 1.22, 22.002], [5.768, 1.219, 23.531], [6.912, 6.47, 23.104], [7.951, 2.821, 19.438], [2.961, 8.219, 23.476], [2.551, 6.482, 19.317], [2.96, 1.221, 23.47], [9.472, 9.957, 17.911], [8.208, 4.72, 23.474], [4.326, 4.72, 22.002], [9.056, 6.628, 17.768], [8.212, 8.22, 23.477], [8.16, 9.971, 21.52], [10.345, 4.706, 17.728], [5.44, 2.97, 21.717], [2.911, 6.47, 21.519], [5.769, 8.222, 23.528], [9.093, 2.78, 17.836], [0.188, 9.968, 21.716], [6.392, 6.157, 18.235], [4.328, 1.219, 22.0], [6.914, 9.97, 23.106], [5.44, 6.471, 21.714], [6.806, 8.27, 19.611], [7.947, 2.834, 15.366], [4.84, 1.11, 16.216], [3.753, 9.936, 16.216], [5.154, 7.309, 11.434], [3.741, 2.64, 15.792], [4.201, 7.629, 14.716], [5.266, 6.267, 13.944], [1.17, 3.826, 12.504], [9.903, 4.694, 15.96], [9.465, 9.989, 14.77], [1.022, 10.081, 14.297], [8.642, 6.392, 14.274], [2.946, 0.707, 12.407]]}, "structure_after_r2SCAN": {"cell_angstrom": [10.5, 10.5, 29.0], "elements": "Si O Si O Si O Si Si O O O Si O Si O O O Si O O O O Si O Si O O O O Si O O O O O O Si Si Si Si Si O O O O O Si O O O O O O O O O Si O O O Si Si O O O Si O Si O O Si Si O O Hf Hf O O Hf O Hf O O O O Hf Hf O Hf O Hf O O Hf O O O O O Hf O Hf O O O O Hf O O O O Hf O O Hf O O Hf Hf O O Hf O Hf Hf O Hf O O O Hf O O O Hf O O O O O O Hf Hf O O Rb O Mg Rb Mg Mg O O O Mg O Rb Rb", "tags": "01010000111111011111110110011001001011101000011110000010000101001101001012122112212112211222111221112121111122121111221112221212122122122212122211111111111111", "positions_angstrom": [[3.743, 9.258, 7.566], [3.175, 3.344, 10.884], [0.996, 9.025, 6.724], [5.702, 4.115, 10.81], [5.669, 6.847, 7.732], [3.729, 0.395, 7.78], [1.188, 6.043, 6.405], [9.689, 3.949, 6.174], [8.62, 9.455, 13.097], [0.91, 7.355, 13.293], [6.513, 4.012, 13.178], [6.821, 1.28, 10.426], [1.486, 8.112, 10.822], [10.352, 3.624, 11.501], [6.398, 7.084, 9.157], [8.972, 4.015, 12.226], [3.985, 9.812, 17.763], [7.242, 4.05, 11.666], [0.182, 4.6, 10.226], [7.122, 10.359, 11.116], [3.733, 3.982, 13.305], [10.495, 2.121, 10.882], [3.985, 4.706, 6.526], [5.04, 4.154, 15.436], [1.131, 0.731, 15.142], [5.349, 4.508, 5.601], [6.988, 3.467, 7.434], [9.643, 10.18, 10.631], [10.252, 8.23, 15.49], [10.188, 5.199, 8.839], [9.614, 4.097, 7.801], [2.448, 8.252, 15.382], [8.946, 6.193, 9.124], [3.477, 3.138, 6.765], [3.272, 8.24, 12.811], [4.702, 2.614, 8.847], [2.646, 4.293, 12.123], [8.469, 9.513, 11.523], [4.681, 2.978, 10.4], [4.295, 1.884, 7.462], [5.164, 4.653, 13.885], [2.595, 9.152, 6.417], [4.532, 5.652, 7.777], [8.241, 4.316, 5.468], [0.747, 9.041, 8.335], [5.247, 1.505, 10.908], [2.102, 7.386, 12.165], [8.205, 8.048, 10.85], [2.589, 5.876, 11.761], [8.18, 1.117, 6.43], [0.695, 7.567, 6.058], [9.844, 1.242, 8.44], [0.072, 10.287, 6.236], [0.232, 5.026, 5.588], [1.533, 0.19, 9.947], [2.716, 5.594, 6.001], [6.854, 4.629, 6.283], [5.634, 1.477, 6.65], [7.288, 1.22, 8.841], [7.602, 2.536, 11.037], [9.772, 1.103, 6.788], [10.486, 0.845, 9.912], [5.046, 8.304, 7.229], [3.22, 8.6, 8.959], [7.464, 5.649, 11.2], [7.763, 6.72, 10.053], [6.85, 6.189, 6.793], [1.757, 9.088, 9.584], [0.929, 5.877, 8.016], [10.278, 2.436, 5.99], [1.092, 8.381, 14.571], [7.044, 1.832, 7.345], [3.662, 2.92, 17.42], [2.767, 2.859, 21.153], [5.232, 1.099, 17.828], [1.518, 6.351, 22.739], [5.621, 4.605, 23.163], [3.887, 8.019, 19.509], [2.578, 9.917, 19.128], [0.372, 4.602, 23.165], [1.519, 2.853, 22.739], [6.689, 1.05, 19.356], [8.016, 2.852, 21.153], [6.249, 3.088, 17.904], [1.355, 1.024, 19.147], [9.43, 8.101, 21.635], [6.768, 2.853, 22.74], [1.605, 0.141, 16.602], [2.403, 2.916, 19.017], [0.374, 8.102, 23.159], [4.181, 8.105, 21.635], [5.295, 9.855, 21.349], [3.992, 4.604, 19.423], [4.897, 4.612, 17.557], [10.065, 1.075, 15.448], [0.373, 1.104, 23.162], [8.015, 6.356, 21.152], [9.213, 1.09, 19.469], [9.232, 8.076, 19.449], [5.212, 8.049, 17.78], [2.814, 4.607, 23.111], [7.86, 6.478, 19.066], [0.044, 6.35, 21.349], [3.781, 6.36, 17.406], [1.019, 6.282, 17.435], [3.913, 1.186, 19.483], [7.84, 9.872, 18.972], [6.498, 9.963, 17.478], [0.046, 2.854, 21.349], [2.765, 9.852, 21.151], [1.397, 8.322, 18.849], [9.431, 4.601, 21.636], [1.022, 2.91, 17.454], [8.796, 4.604, 19.392], [-0.092, 1.201, 17.681], [1.413, 4.64, 19.309], [8.065, 1.107, 23.111], [1.517, 9.852, 22.736], [10.328, 7.936, 17.595], [5.09, 8.356, 15.835], [2.172, 1.748, 14.543], [9.431, 1.104, 21.635], [5.623, 1.103, 23.164], [6.767, 6.354, 22.738], [7.841, 2.713, 19.086], [2.815, 8.103, 23.11], [2.451, 6.364, 18.95], [2.815, 1.105, 23.104], [9.336, 9.842, 17.462], [8.062, 4.604, 23.108], [4.181, 4.605, 21.636], [8.966, 6.484, 17.421], [8.066, 8.104, 23.111], [8.015, 9.855, 21.154], [10.263, 4.581, 17.374], [5.294, 2.854, 21.35], [2.766, 6.354, 21.152], [5.624, 8.106, 23.162], [9.005, 2.687, 17.499], [0.042, 9.852, 21.349], [6.285, 6.039, 17.908], [4.183, 1.103, 21.633], [6.769, 9.854, 22.74], [5.294, 6.356, 21.348], [6.701, 8.17, 19.226], [7.912, 2.693, 15.054], [4.766, 1.032, 15.846], [3.696, 9.851, 15.867], [5.484, 7.997, 11.625], [3.65, 2.57, 15.462], [4.023, 7.413, 14.597], [5.172, 6.211, 13.696], [1.146, 3.811, 12.479], [9.886, 4.554, 15.594], [9.253, 9.85, 14.876], [0.955, 9.954, 14.052], [8.63, 6.31, 14.059], [2.987, 0.583, 12.292]]}, "run_times": ["melt and quench of 2 cells with the learned potential PET-MAD, 64 runs (158 atoms): 4,064 to 5,571 s each on 4 vCPUs (AMD EPYC).", "r²SCAN relaxation, 126 runs (158 atoms): 115 to 1,168 s each on 16 vCPUs (AMD EPYC, Intel Xeon).", "HSE06 single point, 4 runs (158 atoms): 514 to 966 s each on 16 vCPUs (AMD EPYC, Intel Xeon)."]}